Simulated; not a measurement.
{"formula": "Ba2CaCoFe2F14", "space_group": "C2/c", "property": "refractive index and optical absorption", "method": {"name": "r²SCAN+U by independent particles, moved to HSE06's gap, without excitons, local fields, phonons or spin–orbit coupling", "program": "dft", "known_error": "We have no test on magnets, and in our tests on 54 other crystals with direct gaps over 1.2 eV, it missed the refractive index measured below the gap by 3% on average."}, "notes": ["In a magnet one shift for all transitions is crude, and those within an ion's own shell, which colour many such crystals, are missing.", "The onsets share the error of HSE06's gap. In our tests on 44 magnetic insulators of 3d metals, HSE06 missed the measured gap, mostly an edge of absorption, by 0.7 eV on average, and was usually too wide.", "The remaining notes are on the crystal's structure and ground state.", "In our tests on five chlorides and bromides, the gap in r²SCAN with a U was up to 1.5 eV too narrow. We have tested no fluoride, whose gap may be several eV too narrow.", "r²SCAN+U can choose the wrong magnetic order, or give one to a crystal that really has none."], "caution": "The crystal's structure or ground state is in some doubt; see the notes after the results.", "values": {"refractive_index_at_long_wavelengths": 1.56, "electronic_permittivity": 2.44, "refractive_index_at_589_nm": 1.58, "birefringence_at_long_wavelengths": 0.003, "birefringence_at_589_nm": 0.003, "abbe_number": 51, "onset_of_direct_absorption_at_1_per_μm_eV": 4.21, "onset_above_band_gap_eV": 1.08, "onset_of_direct_absorption_at_10_per_μm_eV": 6.16, "direct_absorption_at_589_nm_per_μm": 0, "efficiency_of_an_ideal_solar_cell_0.5_μm_thick_by_direct_absorption_percent": 0.0}, "structure": {"cell": {"a": 13.73, "b": 5.35, "c": 14.85, "beta": 91.01}, "sites": [["Ba", "8f", 0.1926, 0.4513, 0.1197], ["Ca", "4e", 0, 0.9415, 0.25], ["Co", "4a", 0, 0, 0], ["Fe", "8f", 0.1172, 0.4926, 0.3764], ["F", "8f", 0.0119, 0.4102, 0.6577], ["F", "8f", 0.0551, 0.0891, 0.1199], ["F", "8f", 0.0836, 0.3141, 0.4848], ["F", "8f", 0.1238, 0.2001, 0.9524], ["F", "8f", 0.1267, 0.2144, 0.2957], ["F", "8f", 0.1609, 0.2883, 0.778], ["F", "8f", 0.2497, 0.0528, 0.586]], "relaxed_in": "r²SCAN+U (U = 2.3 eV on Co and 2.5 eV on Fe)", "starting_structure": "a calculated one from the Materials Project"}, "ground_state": {"method": "r²SCAN+U", "program": "dft", "energy_above_hull_meV_per_atom": 0, "magnetic_order": "ferrimagnetic", "kind_of_order_is_decided_in_this_method": false}, "notes_on_the_results": {"notes": ["Every transition is moved up by 1.19 eV, which makes the least direct gap 4.21 eV, as in HSE06. The band gap in HSE06 is 3.13 eV, and without a phonon or the flip of a spin nothing is absorbed between the two.", "The transition across r²SCAN+U's least direct gap, at Γ, is weak: its Kane energy 2|p|²/m is 0.04 eV, as a mean over polarisations. Several states lie at each end, and the Kane energy is summed over those at one end. No transition at that point up to 3.0 eV higher has a mean Kane energy of 1 eV.", "Some polarisation reaches 1 per μm at 4.21 eV, and at 4.30 eV all of them do, a spread of 0.10 eV. The first polarisation lies along b and the last at 33° from a, 90° apart.", "Up to 11 eV, the mean ε₂, smoothed by 0.1 eV, has 5 peaks, of which the lowest in energy and the most prominent are 0.25 at 4.9 eV, 0.94 at 6.8 eV, 0.98 at 7.5 eV and 0.90 at 9.3 eV.", "Sunlight (AM1.5G) offers 1.3 mA/cm² above the band gap of 3.13 eV, of which a film 500 nm thick on a mirror, with no reflection at its front, absorbs 0.0 by direct transitions. With only the radiative loss of a perfect absorber with that gap, a film's efficiency would be 0.0%.", "The remaining notes are on the crystal's structure and ground state.", "The magnetic order is undecided, since the lowest states are too close to rank with confidence."]}, "run_times": {"this_property": ["HSE06 single point with band energies (40 atoms, 12 k-points, bands at 3 k-points, spin-polarised): 88 s on 32 vCPUs (AMD EPYC).", "r²SCAN+U single point with independent-particle optics (40 atoms, 80 k-points, 40-point k-mesh for the optics, 362 bands, k·p interpolation between the k-points, spin-polarised): 3.1 min on 16 vCPUs (AMD EPYC).", "r²SCAN+U single point with independent-particle optics (40 atoms, 80 k-points, 1 k-point for the optics, 122 empty bands, spin-polarised): 4.4 min on 16 vCPUs (Intel Xeon).", "Together these used 2.8 vCPU-hours."]}}